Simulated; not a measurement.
{"formula": "MgO", "space_group": "Fm-3m", "property": "point defect", "of": {"defect": "Hf on Mg's site"}, "method": {"name": "r²SCAN supercell at one k-point, searched from several starting structures in PBEsol, relaxed in VASP, given its energies by single points in our DFT code, corrected for its size, and set against HSE06's band edges, with VASP's changes of energy in a larger supercell of 160 atoms", "program": "VASP 6.6.1 for the supercells' structures, with our DFT code for their energies, our DFT code for the band edges and the permittivity, and pydefect 0.10.1 for the correction", "known_error": "Twenty-nine levels of Ti to Cu, nearly all in tetrahedral semiconductors, were 0.2 eV from measured ones on average, but both in gaps of over 3.5 eV were 0.8 too high; formation energies were 0.5 eV off for Schottky and Frenkel pairs, nearly all in halides, and a like calculation of neutral oxygen vacancies was 0.8 eV off; those tests had no larger supercell and no 4d or 5d guest. All those tests but the oxygen vacancies' had VASP's energies for the supercells, and not our DFT code's. The cells weren't relaxed again in our DFT code, which would usually change the energies only slightly. A capture's relaxation and emission peak are more sensitive to that."}, "notes": ["Where Hf has a partly filled d or f shell, its levels are less sure, since r²SCAN misplaces such a shell.", "Each charge's spin was chosen at a k-point that splits degenerate levels, and in PBEsol unless another came close there, so a higher one may be the true one. Only the nearest neighbours are listed, so longer bonds may be left out. HSE06 often makes so wide a gap too narrow, by a few tenths of an eV or, in the widest, by over 2 eV, so levels may lie further from one edge or both than is given, and one just inside the true gap may be missed. The edges' error also passes into the formation energies of charged states, and of those with a shallow or localised carrier.", "Spin–orbit coupling is left out, though it is strong in the 5d shell of Hf, so any level or spin that involves that shell is less sure.", "The remaining notes are on the crystal's structure and ground state.", "The gap in r²SCAN is typically 20 to 30% too narrow, by our tests."], "caution": "Some of these results are doubtful; see the notes after them.", "structure": {"cell": {"a": 4.204}, "sites": [["Mg", "4a", 0, 0, 0], ["O", "4b", 0.5, 0.5, 0.5]], "relaxed_in": "r²SCAN", "starting_structure": "a measured one from the Crystallography Open Database"}, "values": {"host_band_gap_eV": 6.54, "stable_charges": [2, 1, 0], "transition_levels": [{"charges": "+2/+1", "above_valence_band_eV": 5.59, "below_conduction_band_eV": 0.95}, {"charges": "+1/0", "above_valence_band_eV": 6.35, "below_conduction_band_eV": 0.19}], "formation_energy_with_fermi_level_at_valence_band_top_eV": {"+2": -7.38, "+1": -1.8, "0": 4.55}, "formation_energy_with_fermi_level_in_mid_gap_eV": -0.84, "growth_for_these_energies": {"favours_the_defect": "most", "chemical_potentials_from_elements_at_0_K_eV": {"Hf": -0.06, "Mg": -0.28}, "in_equilibrium_with": ["solid HfO₂ from the Materials Project", "solid Hf₆O (structure by analogy)"]}, "unpaired_electrons": {"+2": 0, "+1": 1, "0": 2}, "capture_of_a_carrier": {"charge_before": 1, "captures": "hole", "zero_phonon_line_eV": 5.59, "relaxation_energy_eV": 1.28, "mean_phonon_energy_meV": 80, "huang_rhys_factor": 16.0, "classical_barrier_to_nonradiative_capture_eV": 3.62, "emission_peak_if_radiative_eV": 4.31, "emission_width_at_300_K_eV": 0.79}}, "ground_state": {"method": "r²SCAN", "program": "our DFT code", "energy_above_hull_meV_per_atom": 0, "magnetic_order": "none"}, "notes_on_the_results": {"notes": ["Charges from +2 to −2 were calculated, in a supercell of 78 atoms whose images lie 9.9 Å apart. There, at one mean-value k-point, away from Γ, VASP relaxed 18 defect structures with PBEsol, and then, with r²SCAN, the best at each charge that the defect held. A relaxation stops, often at its first step in the second functional, once it is predicted to gain under 4 meV more in the first or 8 meV in the second, and that gain is counted. One that runs out of steps may have up to 50 meV left. The size correction (after Kumagai and Oba) uses a static permittivity of 9.8.", "Aligned by the mean electrostatic potential, HSE06's valence-band top lies 0.84 eV below r²SCAN's, and its conduction-band bottom 0.04 eV above r²SCAN's, whose gap is 5.66 eV with the supercell's settings. Unless it is said below, a deep level stays put while those edges move, so its depth changes by that edge's shift.", "The formation energies and levels are from single points in our DFT code with r²SCAN, at the same k-point, on the structures that VASP relaxed: the perfect cell's and the defect's at charges of +2, +1, 0 and −2. The elements' energies are our DFT code's too, as the chemical potentials are. The structures, the spins, the orbitals that decide which states count, the changes in the larger supercell and the relaxation that follows a capture are VASP's. So are r²SCAN's own gap and band edges above, and the energy by which the perfect crystal traps a carrier, which therefore compares only roughly with the energies here.", "With r²SCAN, VASP also relaxed the states that are stable or nearly so in a larger supercell, of 160 atoms whose images lie 12.6 Å apart, and corrected them likewise. That changed their energies by −0.08 eV at +2, −0.04 eV at +1 and −0.01 eV at 0. The results include those changes, while the structures, the relaxation that follows a capture and any other state's energy are the first cell's. Counting from the valence-band top, the first cell alone gave (+2/+1) at 5.54 eV; (+1/0) at 6.32 eV.", "At a charge of +2, it has 6 O at 2.07 Å, where Mg had 6 O at 2.10 Å. At a charge of +1, with one unpaired electron and 84% of the atoms' spin on one Hf, it has 6 O at 2.08 to 2.18 Å, where Mg had 6 O at 2.10 Å. At a charge of 0, with two unpaired electrons and 81% of the atoms' spin on one Hf, it has 6 O at 2.20 to 2.23 Å, where Mg had 6 O at 2.10 Å.", "At a charge of +1 the defect can capture a hole from the valence-band top, which frees 5.59 eV. The atoms then move, by 1.1 amu^½ Å in mass-weighted distance, and give 1.28 eV to phonons, so the emission peaks at 4.31 eV. Of that relaxation, 0.48 eV is the correction for the cell's size, mostly for the ions' polarisation beyond it. The motion and its forces are only those within the cell. By the forces that set off that motion, the phonons' mean energy is 80 meV, and so the Huang–Rhys factor is 16. That makes the band 0.75 eV wide at half its height in the cold, and 0.79 eV at 300 K. The two states' parabolas cross 3.6 eV up, which is the classical barrier to capture without light. Any error in HSE06's gap passes into these energies. Stiff modes rule the phonons' mean energy, so the Huang–Rhys factor is a lower bound. This isn't the light of a transition within Hf's own d or f shells, which wasn't calculated. The hole is taken from its band's edge, though by this method it first traps itself in this crystal, by 0.33 eV, which would lower the zero-phonon line by as much. In our tests in GaN, this method's emission peaks were 0.15 to 0.9 eV too low.", "With the Fermi level at the valence-band top, the formation energy is 20.12 eV at a charge of −2. By these runs that charge is never stable, and in a larger cell the defect may not keep it.", "O₂ is taken as no richer than at 1000 K and 1 bar, and all else is at 0 K. With the Fermi level less than 3.69 eV above the valence-band top its energy is below zero, so it would form until it had pushed the Fermi level back.", "The functionals r²SCAN, HSE06 and DD-RSH-CAM agree that this defect can turn positive (a donor level), and that it is stable at a charge of +2, +1 and 0. A level counts here however deep it is, and needn't dope the crystal. Of the levels that can be compared, (+1/0) differs most: r²SCAN, HSE06 and DD-RSH-CAM put it 97%, 98% and 91% of the way up their gaps, and differ by 7% of the gap. These results aren't independent: each hybrid starts from r²SCAN's structures and spins and tries no other charge, and r²SCAN takes HSE06's band edges. The programs differ too, since r²SCAN's energies are our DFT code's and a hybrid's are VASP's, which can account for part of any disagreement. In r²SCAN, the two programs put this defect's levels up to 0.07 eV apart, or 1.1% of the gap.", "The remaining notes are on the crystal's structure and ground state.", "Learned potentials relaxed some other structures of this formula and put them higher, and DFT didn't calculate them, so one may still be lower."]}, "run_times": {"this_property": ["Our DFT code, r²SCAN single point, 6 runs: from 4 s (2 atoms, 8×8×8 k-mesh) to 1.7 min (78 atoms, 1 k-point, spin-polarised) on 4 vCPUs (Intel Xeon), summing to 5.2 min.", "Our DFT code, HSE06 single point (2 atoms, 7×7×7 k-mesh): 2 s on 16 vCPUs (Intel Xeon).", "Our DFT code, r²SCAN single point with band energies (2 atoms, 10×10×10 k-mesh, bands at 4 k-points): 6 s on 4 vCPUs (Intel Xeon).", "Our DFT code, r²SCAN DFPT Γ-point phonons, permittivity and Born charges with their ground state (2 atoms, 8×8×8 k-mesh, further k-points of its own for the field's response): 7 s on 4 vCPUs (Intel Xeon).", "pydefect, finite-size charge corrections, 21 runs: 2 to 4 s each on 4 vCPUs (AMD EPYC), summing to 58 s.", "Its runs, timed or not, include those on the perfect crystal, and any on an element, but not those behind its hull of competing phases."]}}